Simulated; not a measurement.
{"formula": "Sr2(HF)2(HF2)2(PF6)F", "space_group": "P4_122", "property": "effective masses", "method": {"name": "r²SCAN without spin–orbit coupling or phonons, as the bare bands' conductivity masses, averaged over each edge's carriers at 300 K", "program": "The DFT code and BoltzTraP2 26.3.1", "known_error": "We have no test on bands as narrow as its holes', whose masses depend strongly on the functional, and whose real carriers often hop as small polarons, while in our tests the electrons' masses of 12 semiconductors were 8% off HSE06's."}, "notes": ["A carrier's mass is the harmonic mean over directions.", "The distance to the next band is the least at one k-point, among the states within 0.1 eV of the edge.", "A density-of-states mass gives the effective density of states at 300 K, and can lie under the conductivity mass where a band isn't parabolic.", "The remaining notes are on the crystal's structure and ground state.", "The gap of a halide in r²SCAN is typically 25 to 35% too narrow, by our tests."], "values": {"electron_mass_mₑ": 0.6, "electron_masses_by_direction_mₑ": {"in the ab plane": 0.6, "along c": 0.62}, "electron_density_of_states_mass_mₑ": 0.6, "effective_density_of_conduction_states_at_300_K_per_cm3": 1.2e+19, "conduction_bottom_at": "Γ", "distance_to_the_next_conduction_band_eV": 0.25, "hole_mass_mₑ": 22, "hole_masses_by_direction_mₑ": {"in the ab plane": 24, "along c": 19}, "hole_density_of_states_mass_mₑ": 16, "effective_density_of_valence_states_at_300_K_per_cm3": 1.5e+21, "valence_top_at": "Γ", "distance_to_the_next_valence_band_eV": 0.0}, "structure": {"cell": {"a": 7.371, "c": 17.915}, "sites": [["Sr", "8d", 0.2574, 0.2613, 0.041], ["P", "4a", 0, 0.7711, 0], ["H", "8d", 0.1115, 0.3613, 0.8734], ["H", "8d", 0.3848, 0.4662, 0.1933], ["F", "4b", 0.5, 0.487, 0], ["F", "8d", 0.0508, 0.2276, 0.5878], ["F", "8d", 0.0635, 0.2894, 0.9274], ["F", "8d", 0.0722, 0.1508, 0.2645], ["F", "8d", 0.1508, 0.3826, 0.4849], ["F", "8d", 0.1602, 0.4313, 0.8223], ["F", "8d", 0.2937, 0.4435, 0.1543]], "relaxed_in": "r²SCAN", "starting_structure": "a measured one from the Crystallography Open Database"}, "ground_state": {"method": "r²SCAN", "program": "dft", "energy_above_hull_meV_per_atom": 0, "magnetic_order": "none"}, "notes_on_the_results": {"notes": ["Two bands meet at the valence top, to within 5 meV."]}, "run_times": {"this_property": ["r²SCAN single point with band energies, 6 runs (80 atoms, 18 k-points): from 19 s (bands at 15 k-points) to 7.4 min (bands at 320 k-points) on 16 vCPUs, summing to 23 min.", "BoltzTraP2, band interpolation and Boltzmann transport (80 atoms, 44 bands, 158 irreducible k-points): 8 s on 4 vCPUs (AMD EPYC).", "Together these used 6.0 vCPU-hours."]}}